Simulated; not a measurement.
{"formula": "ScInSe2", "space_group": "R3m", "property": "dielectric response", "method": {"name": "r²SCAN perturbation theory for the field, and r²SCAN+rVV10 finite displacements for the vibrations, at 0 K", "program": "dft", "known_error": "In our tests against measurements, in r²SCAN, electronic permittivities were typically 5% off (81 crystals)."}, "caution": "Some of these results are doubtful; see the notes after them.", "values": {"static_permittivity": null, "electronic_permittivity": null, "ionic_permittivity": null, "refractive_index": null, "principal_refractive_indices": null, "birefringence": null, "reflectance_below_the_gap": null, "electronic_polarisability_Å3_per_formula_unit": null, "static_permittivity_tensor": null, "electronic_permittivity_tensor": null, "born_charges_e": null, "infrared_active_frequencies_cm-1": null, "permittivity_that_each_adds": null, "other_optical_frequencies_cm-1": null, "highest_polar_longitudinal_frequency_cm-1": null}, "structure": {"cell": {"a": 3.869, "c": 23.192}, "sites": [["Sc", "3a", 0, 0, 0], ["In", "3a", 0, 0, 0.168], ["Se", "3a", 0, 0, 0.3999], ["Se", "3a", 0, 0, 0.6007]], "relaxed_in": "r²SCAN+rVV10", "starting_structure": "a calculated one from the Alexandria database"}, "ground_state": {"method": "r²SCAN+rVV10", "program": "dft", "energy_above_hull_meV_per_atom": 46, "magnetic_order": "none"}, "notes_on_the_results": {"notes": ["The numbers that follow are only as calculated, and are too unsure to count as results. In r²SCAN+rVV10 the gap is only 0.07 eV, under our limit of 0.1 eV, below which the response to a field may not be converged.", "Electronic permittivity ε∞, with the ions held: 10.55 in the plane of a and b and 12.45 along c, with a mean of 11.18. Well below the gap and above the vibrations, the mean gives a refractive index of 3.344, and the birefringence is 0.279, with the higher index for a field along c. The least direct gap is only 1.15 eV in r²SCAN, whose gaps are usually too narrow, so the electronic permittivity and the figures that follow from it may be too large. In our tests r²SCAN's ε∞ was 7% above measurement in GaAs, but 29% in Cu₂O, whose band edge has d states.", "Born charges in e, as means over directions: Sc +3.92 (principal values +3.01, +4.38 and +4.38), In +2.72 (principal values +1.92, +1.92 and +4.32), Se1 −3.32 (principal values −3.83, −3.06 and −3.06), Se2 −3.33. For a shift and a field along c they are +3.01, +4.32, −3.83 and −3.50.", "Static permittivity, with the ions free and the cell held: 30.8 in the plane of a and b and 80.1 along c, with a mean of 47.3. Of the 36.1 that the ions add to the mean permittivity, 22.0 comes from the vibration at 56 cm⁻¹ (kinetic energy 60% In and 39% Se), 7.05 from that at 44 cm⁻¹ (64% In and 27% Se) and 6.47 from that at 184 cm⁻¹ (77% Sc and 23% Se). The polar vibrations' mean frequency, weighted by what each adds and taken over inverse squares, is 58 cm⁻¹.", "Optical vibrations at Γ, without the longitudinal shift, in cm⁻¹: 44* (×2), 56*, 127* (×2), 171*, 184* (×2), 277*. Those marked * are infrared-active. The lowest optical vibration's kinetic energy is 64% In and 27% Se, and the highest one's 85% Sc and 11% Se. With the field that a long polar wave brings, the highest frequency in any direction is 301 cm⁻¹, and that vibration's kinetic energy is 80% Sc and 20% Se.", "The remaining notes are on the crystal's structure and ground state.", "Another structure of this formula, one built by analogy with a form of TlScSe₂, in space group R-3m, lies 10 meV per atom below the crystal.", "In r²SCAN+rVV10, a gap as narrow as this crystal's is often half the real one, or less."]}, "run_times": {"this_property": ["r²SCAN+rVV10 finite-difference Γ-point phonons with their ground state (4 atoms, 256 k-points): 19 s on 16 vCPUs (AMD EPYC).", "r²SCAN DFPT permittivity and Born charges with their ground state (4 atoms, 256 k-points, 500-point k-mesh for the density and further k-points of its own for the field's response): 81 s on 4 vCPUs (AMD EPYC).", "Together these used 10 vCPU-minutes."]}}